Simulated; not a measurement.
{"material": "amorphous N₃₈Si₃₂H₃₀ at 2.261 g/cm³", "nominal_atomic_percent": {"H": 30.0, "N": 38.0, "Si": 32.0}, "how_its_cells_were_made": "Learned potentials (NEPs) cooled 6 melts of about 126 atoms (starting temperature 4000 K) at 8.7 to 8.8 K/ps, at the stated density. Of several coolings of each, the amorphous one of lowest energy was annealed by the learned potential PET-MAD. The amorphous ones were 6 from the NEP fitted to PBEsol. VASP, in r²SCAN+rVV10 without spin, then relaxed each glass's atoms at 0 K. Springs hindered gas molecules from forming while it was hot. The density is an input. So fast a quench leaves far more dangling bonds than a real film has, and the composition may really crystallise or unmix.", "cells": 6, "density": {"method": "It's an input.", "g_per_cm3": 2.26}, "pressure": {"method": "The static pressure at that density, in r²SCAN+rVV10 by our DFT code.", "known_error": "It was within 1.5 GPa of VASP's in 19 films. It depends on the quench, and isn't a prediction of a deposited film's stress.", "gpa": -0.2}, "thermal_conductivity": {"method": "Calculated by the harmonic theory of Allen and Feldman, in r²SCAN+rVV10 without spin, by our plane-wave PAW DFT code. That relaxed each cell's atoms again at its volume, to 0.003 eV/Å, and found its force constants by perturbation theory, at 500 eV and the k-point (¼, ¼, ¼). They were interpolated to 4×4×4 wavevectors, with the long-ranged forces of the Born charges. A mode's diffusivity sums its couplings to the others by the heat flux, and we gave that sum's delta function a Gaussian's standard deviation of 1.7 to 1.8 meV, which is four spacings of the lower half of the modes. The modes have Bose–Einstein statistics, and the structure is frozen at every temperature. Anharmonicity, the long free paths of sound waves, any electrons' heat and a film's interfaces are left out.", "known_error": "It failed its check, and can read far too low. For 17 films of silicon nitride, silicon and carbon at room temperature, it gave a median 0.7 of the measured value, and 0.4 to 1.0 for eight in ten. It told them apart no better than one constant does. Hydrogenated silicon came out at a third of the measured value, and a bulk diamond-like carbon at under a tenth. Three carbon films read 0.8 to 1.5 at room temperature, and 0.4 to 0.9 at 100 K.", "numerical_tests": "In tests on ten networks' cells, more k-points moved the value at 300 K by 1% or less, and the Born charges' forces by up to 3%. Twice the atoms raised silicon's by 11%. VASP's force constants, with our own sum, agreed within about 1% in one cell.", "cautions": ["Some of these results are doubtful; see the notes after them."], "at_300_k_w_per_m_k": 0.813, "its_standard_error_over_the_cells": 0.01, "by_cell_at_300_k_w_per_m_k": {"1": 0.799, "2": 0.779, "3": 0.799, "4": 0.829, "5": 0.795, "6": 0.878}, "thermal_diffusivity_at_300_k_mm2_per_s": 0.436, "by_temperature_w_per_m_k": {"100 K": 0.337, "150 K": 0.508, "200 K": 0.637, "250 K": 0.736, "300 K": 0.813, "400 K": 0.921, "500 K": 0.988, "600 K": 1.03}, "notes_on_the_results": {"cautions": ["In cell 3, halving or doubling the Gaussian changes the value at 100 K by 10%."]}}, "minimum_thermal_conductivity": {"method": "Cahill and Pohl's formula, for comparison, with the speeds of sound from Voigt's averages of VASP's r²SCAN+rVV10 elastic constants. For those a learned potential proposed how the ions follow a strain.", "known_error": "For 17 films, the value at 300 K was a median 0.75 of the measured one, and 0.55 to 1.5 for eight in ten. It told them apart no better than one constant does.", "longitudinal_and_transverse_speeds_km_per_s": [7.6, 4.46], "at_300_k_w_per_m_k": 1.4, "at_high_temperature_w_per_m_k": 1.9}, "thermodynamics": {"method": "Our harmonic sums over the same r²SCAN+rVV10 modes of our DFT code, at constant volume.", "known_error": "They weren't checked against measurements. They leave out anharmonicity, expansion, the glass transition and the configurational entropy.", "heat_capacity_j_per_g_k": {"100 K": 0.221, "150 K": 0.389, "200 K": 0.549, "250 K": 0.696, "300 K": 0.825, "400 K": 1.03, "500 K": 1.17, "600 K": 1.27}, "vibrational_entropy_at_300_k_j_per_k_and_mole_of_atoms": 9.51, "zero_point_energy_mev_per_atom": 152.0}, "vibrations": {"method": "Our sums over the same harmonic r²SCAN+rVV10 modes and Allen–Feldman diffusivities of our DFT code, with the cells pooled. A participation ratio is 1 where all atoms share a mode's energy equally.", "known_error": "They weren't checked against measurements. In four cells of various glasses, VASP's wavenumbers agreed within about 5 cm⁻¹ (root mean square). So small a cell describes the lowest band poorly, and overstates a localised mode's participation ratio.", "columns": ["per cent of the modes", "their mean diffusivity in mm²/s", "per cent of the conductivity at 300 K", "their mean participation ratio at Γ", "per cent of the infrared intensity at Γ, by the Born charges of every cell"], "by_wavenumber_per_cm": {"0 to 200": [9.3, 0.792, 33.9, 0.31, 0.3], "200 to 400": [19.6, 0.507, 39.9, 0.39, 3.1], "400 to 600": [15.4, 0.329, 15.7, 0.33, 8.8], "600 to 800": [15.1, 0.159, 4.9, 0.24, 21.7], "800 to 1000": [20.3, 0.193, 4.8, 0.23, 43.2], "1000 to 1200": [8.6, 0.143, 1.0, 0.1, 10.4], "1200 to 1400": [1.5, 0.021, 0.0, 0.02, 1.5], "1400 to 1600": [0.2, 0.001, 0.0, 0.02, 0.2], "1800 to 2000": [0.1, 0.006, 0.0, 0.01, 0.4], "2000 to 2200": [1.2, 0.004, 0.0, 0.01, 1.5], "2200 to 2400": [5.2, 0.007, 0.0, 0.01, 4.6], "2400 to 2600": [0.2, 0.0, 0.0, 0.01, 0.1], "3000 to 3200": [0.1, 0.005, 0.0, 0.01, 0.9], "3200 to 3400": [0.4, 0.0, 0.0, 0.01, 0.7], "3400 to 3600": [2.6, 0.001, 0.0, 0.01, 1.7], "3600 to 3800": [0.1, 0.0, 0.0, 0.01, 0.0]}}, "dielectric_response": {"method": "Perturbation theory in r²SCAN+rVV10 by our DFT code, on a shifted 2×2×2 mesh, with the ions' part from the harmonic modes at Γ. One soft mode can dominate that part in a cell, so these are medians over every cell.", "known_error": "These weren't checked against measurements, and defect levels in a quenched cell's gap can inflate them. In 16 cells the electronic constant was a median 7% above that of a method in VASP, and the static one 11%.", "electronic_dielectric_constant": 3.59, "static_dielectric_constant": 6.32, "mean_born_charges_e": {"H": -0.17, "N": -2.25, "Si": 2.84}}, "run_times": ["r²SCAN+rVV10 relaxation, perturbation theory with a field and Allen–Feldman sums in our DFT code, 6 runs (126 to 127 atoms): 736 to 994 s each on 16 vCPUs (AMD EPYC)."]}